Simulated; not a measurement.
{"formula": "Ag2Cr2GeS6", "space_group": "C2/m", "property": "effective masses", "method": {"name": "r²SCAN without spin–orbit coupling or phonons, as the bare bands' conductivity masses, averaged over each edge's carriers at 300 K", "program": "The DFT code and BoltzTraP2 26.3.1", "known_error": "We have no test on magnets, whose masses depend strongly on the functional."}, "notes": ["A carrier's mass is the harmonic mean over directions.", "The distance to the next band is the least at one k-point, among the states within 0.1 eV of the edge.", "The moments are held in their order, which a real crystal may have lost at 300 K. Another order, even of nearly the same energy, can halve or double a heavy mass.", "The remaining notes are on the crystal's structure and ground state.", "r²SCAN can choose the wrong magnetic order, or give one to a crystal that really has none."], "caution": "The crystal's structure or ground state is in some doubt; see the notes after the results.", "values": {"electron_mass_mₑ": 2.2, "electron_masses_by_direction_mₑ": {"at 12° from a": 1.3, "along b": 2.6, "at 12° from the normal to the ab plane": 4.6}, "electron_density_of_states_mass_mₑ": 3.3, "effective_density_of_conduction_states_at_300_K_per_cm3": 1.5e+20, "distance_to_the_next_conduction_band_of_its_spin_eV": 0.0, "hole_mass_mₑ": 1.4, "hole_masses_by_direction_mₑ": {"along b": 0.61, "at 8° from a": 2.8, "at 8° from the normal to the ab plane": 5.3}, "hole_density_of_states_mass_mₑ": 2.6, "effective_density_of_valence_states_at_300_K_per_cm3": 1e+20, "distance_to_the_next_valence_band_of_its_spin_eV": 0.11}, "structure": {"cell": {"a": 6.087, "b": 10.418, "c": 7.274, "beta": 98.67}, "sites": [["Ag", "4g", 0, 0.1601, 0], ["Cr", "4h", 0, 0.3409, 0.5], ["Ge", "2c", 0, 0, 0.5], ["S", "4i", 0.3583, 0, 0.6863], ["S", "8j", 0.1359, 0.1687, 0.3215]], "relaxed_in": "r²SCAN", "starting_structure": "a calculated one from the Alexandria database"}, "ground_state": {"method": "r²SCAN", "program": "dft", "energy_above_hull_meV_per_atom": 38, "magnetic_order": "antiferromagnetic"}, "notes_on_the_results": {"notes": ["The magnetic cell is twice as large as the crystal's primitive cell. That folds the bands, so the next band can be the same one, brought from another wavevector.", "The remaining notes are on the crystal's structure and ground state.", "Without a U, the gap in r²SCAN of a compound with moments on an open d shell can be several times too narrow."]}, "run_times": {"this_property": ["r²SCAN single point with band energies, 7 runs (22 atoms, 80 k-points, spin-polarised): from 19 s (bands at 1 k-point) to 1.8 min (bands at 258 k-points) on 16 vCPUs (AMD EPYC), summing to 8.5 min.", "BoltzTraP2, band interpolation and Boltzmann transport (22 atoms, 12 bands, 650 irreducible k-points): 21 s on 4 vCPUs (AMD EPYC).", "Together these used 2.3 vCPU-hours."]}}